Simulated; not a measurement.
{"material": "Cmcm ZrSi₂(021) on Pm-3m RuAl(100)", "family": "joints between two conductors", "design": {"substrate": "RuAl", "film": "ZrSi2", "fit": 1}, "method": "One abrupt interface between two stoichiometric slabs in vacuum, at 0 K, with the film strained to the substrate. Indices are on the axes of each space group's standard setting. Each crystal was relaxed beforehand in r²SCAN+rVV10 in VASP. The learned potential PET-MAD ranked its faces and endings, and with D3 chose the arrangement, and but for magnetic metals and some other magnets set the film's thinning and inner displacements and each slab's far face, which DFT holds as they are. r²SCAN+rVV10 in our DFT code (PAW, 480 eV, dipole correction) relaxed up to 6 Å on each side of the interface, and the same atoms of each slab alone, for up to three pairs of endings. The values are those of the pair with the highest work of separation less the cost of its two cuts, which is the potential's less what the bare slabs gain in DFT.", "check_against_measurements": {"summary": "The works were compared with published values for 30 pairs. The 6 pairs of solid elements, whose values rest on estimated surface energies, were 0.27 J/m² off (root mean square), but the 24 of a metal on a carbide, nitride or boride, mostly measured as liquid drops and then raised by 28% (the median by which the solid metals' calculated surface energies exceed their liquids' measured surface tensions), were 1.3 J/m² too high on average, and their differences hardly beat predicting none (1.15 against 1.26 J/m²). The work functions of 41 faces, nearly all of elements, were 0.31 eV off, and 0.11 eV too low on average. Works between other compounds, and the distance, are unchecked. About a fifth of the library was added after this comparison: most of its magnets, ordered alloys and semimetals, every crystal of over 24 atoms, and those with Pr, Nd or a noble gas.", "properties": {"work of separation": {"bar": "missed, with an error in a change of 1.18 J/m², against a bar of 0.45 and 1.44 for predicting no change", "least_change_taken_as_resolved": "1.45 J/m²"}, "contact potential": {"bar": "missed, with an error in a change of 0.41 eV, against a bar of 0.30 and 0.82 for predicting no change", "least_change_taken_as_resolved": "0.45 eV"}}}, "warnings": ["Nothing tests how far the two crystals would react in time, or whether this interface could be grown. Other faces, endings or oxygen contents can give very different values."], "caution": "Some of these results are doubtful; see the notes after them.", "substrate": {"formula": "RuAl", "space_group": "Pm-3m", "lattice_lengths_A": [2.979, 2.979, 2.979], "face": "(100)", "cells_in_the_ending": 1, "outer_planes_before_relaxing": "Ru, Al at 1.5 Å, Ru at 3.0 Å", "on_the_relaxed_bare_face": "each element's outermost atom lies at a depth of 0.0 Å for Ru and 1.4 Å for Al", "bare_work_function_eV": 4.44}, "film": {"formula": "ZrSi2", "space_group": "Cmcm", "lattice_lengths_A": [3.682, 14.811, 3.664], "face": "(021)", "cells_in_the_ending": 1, "outer_planes_before_relaxing": "Si, Si at 0.3 Å, Zr₂ at 1.2 Å, Si at 2.0 Å", "on_the_relaxed_bare_face": "each element's outermost atom lies at a depth of 0.0 Å for Si and 1.1 Å for Zr", "note": "The lattice lengths are the unstrained crystal's, and the bare levels the strained film's.", "bare_work_function_eV": 4.86}, "fit": "3 cells of ZrSi₂(021) on 10 of RuAl(100), with [11-2] along [01-1], in 88.7 Å² and 152 atoms; the film is strained by +0.2% and −3.0% in the plane and +1.1% along its normal", "values": {"work_of_separation_J_per_m2": 5.68, "shortest_distance_across_A": 2.24, "contact_potential_eV": 0.42}, "standard_errors": {}, "definitions": {"work_of_separation_J_per_m2": "The energy to part the interface into two relaxed slabs, with the film still strained.", "shortest_distance_across_A": "The shortest distance between an atom of the substrate and one of the film.", "contact_potential_eV": "The film's work function less the substrate's, on the bare faces that join."}, "search": ["the learned potential PET-MAD, with D3's dispersion, relaxed 32 placings of 2 pairs of endings, and has a work of separation of 5.99 J/m² for this one", "RuAl ends, before relaxing and in one cell of its face, in Ru, Al at 1.5 Å, Ru at 3.0 Å", "ZrSi₂ ends, before relaxing and in one cell of its face, in Si, Si at 0.3 Å, Zr₂ at 1.2 Å, Si at 2.0 Å"], "other_endings": [], "bonding": "shortest distance across 2.24 Å (Si–Ru, the film's atom first); contacts within 1.17 times their covalent radii and 0.7 Å of both atoms' shortest: Si–Ru 27.1 per nm² at 2.24–2.72 Å, Zr–Ru 9.0 per nm² at 2.79–3.07 Å", "structure": {"cell_A": [[-5.957, 5.957, 0.0], [-8.936, -5.957, 0.0], [0.0, 0.0, 38.4]], "symbols": "Al Ru Al Ru Al Ru Al Ru Al Ru Al Ru Al Ru Al Ru Al Ru Al Ru Al Ru Al Ru Al Ru Al Ru Al Ru Al Ru Al Ru Al Ru Al Ru Al Ru Al Ru Al Ru Al Ru Al Ru Al Ru Al Ru Al Ru Al Ru Al Ru Al Ru Al Ru Al Ru Al Ru Al Ru Al Ru Al Ru Al Ru Al Ru Al Ru Al Ru Si Si Zr Zr Si Si Si Si Zr Zr Si Si Si Si Zr Zr Si Si Si Si Zr Zr Si Si Si Si Zr Zr Si Si Si Si Zr Zr Si Si Si Si Zr Zr Si Si Si Si Zr Zr Si Si Si Si Zr Zr Si Si Si Si Zr Zr Si Si Si Si Zr Zr Si Si Si Si Zr Zr Si Si", "substrate_atoms": 80, "positions_from_the_learned_potential_A": [[-10.42, 1.49, 7.33], [-11.91, -0.0, 8.59], [-10.42, 1.49, 10.15], [-11.91, -0.0, 11.6], [-10.42, 1.48, 13.08], [-11.9, 0.0, 14.55], [-10.39, 1.43, 16.11], [-11.96, -0.03, 17.52], [-7.45, -1.49, 7.33], [-8.94, -2.98, 8.59], [-7.45, -1.49, 10.15], [-8.94, -2.98, 11.6], [-7.44, -1.49, 13.09], [-8.94, -2.95, 14.56], [-7.45, -1.47, 16.11], [-8.95, -2.91, 17.58], [-7.45, 1.49, 7.33], [-8.94, -0.0, 8.59], [-7.45, 1.49, 10.15], [-8.94, -0.0, 11.6], [-7.43, 1.47, 13.08], [-8.91, 0.0, 14.62], [-7.42, 1.42, 16.08], [-8.83, 0.03, 18.1], [-7.45, 4.47, 7.33], [-8.94, 2.98, 8.59], [-7.45, 4.47, 10.15], [-8.94, 2.98, 11.6], [-7.46, 4.46, 13.07], [-8.93, 2.93, 14.56], [-7.49, 4.48, 15.95], [-8.89, 2.97, 17.52], [-4.47, -1.49, 7.33], [-5.96, -2.98, 8.59], [-4.47, -1.49, 10.15], [-5.96, -2.98, 11.6], [-4.46, -1.49, 13.08], [-5.95, -2.99, 14.55], [-4.41, -1.53, 15.96], [-6.02, -3.09, 17.46], [-4.47, 1.49, 7.33], [-5.96, -0.0, 8.59], [-4.47, 1.49, 10.15], [-5.96, -0.0, 11.6], [-4.48, 1.49, 13.08], [-5.96, -0.03, 14.59], [-4.5, 1.51, 15.98], [-5.81, -0.14, 17.61], [-13.4, -1.49, 7.33], [-5.96, 2.98, 8.59], [-13.4, -1.49, 10.15], [-5.96, 2.98, 11.6], [-4.48, 4.47, 13.08], [-5.98, 2.97, 14.58], [-4.51, 4.47, 16.02], [-6.06, 3.0, 17.63], [-10.42, -4.47, 7.33], [-2.98, -0.0, 8.59], [-10.42, -4.47, 10.15], [-2.98, -0.0, 11.6], [-10.43, -4.45, 13.08], [-2.99, 0.02, 14.55], [-10.45, -4.41, 16.02], [-3.01, 0.11, 17.56], [-10.42, -1.49, 7.33], [-2.98, 2.98, 8.59], [-10.42, -1.49, 10.15], [-2.98, 2.98, 11.6], [-10.42, -1.48, 13.07], [-11.92, -2.96, 14.55], [-10.39, -1.45, 15.99], [-11.91, -2.89, 17.48], [-7.45, -4.47, 7.33], [-5.96, 5.96, 8.59], [-7.45, -4.47, 10.15], [-5.96, 5.96, 11.6], [-7.45, -4.46, 13.07], [-0.02, 0.0, 14.53], [-7.47, -4.47, 15.9], [-8.98, -5.89, 17.43], [-4.3, 3.54, 31.07], [-2.23, 0.3, 30.62], [-6.76, 4.05, 29.98], [-4.83, 1.04, 29.83], [-3.36, -1.26, 29.1], [-4.41, 3.71, 28.74], [-3.23, 1.86, 27.79], [-7.33, 4.95, 27.38], [-5.87, 2.67, 26.7], [-3.91, -0.38, 26.43], [-5.43, 5.28, 25.75], [-3.55, 2.38, 25.42], [-2.38, 0.54, 24.44], [-6.46, 3.6, 24.1], [-4.96, 1.3, 23.44], [-8.95, -5.72, 23.13], [-4.5, 3.9, 22.36], [-2.54, 1.05, 22.11], [-1.39, -0.78, 21.06], [-5.6, 2.21, 20.91], [-4.08, -0.08, 20.41], [-4.81, 4.69, 19.62], [-4.36, 1.78, 18.69], [-7.45, 4.77, 18.64], [-7.28, 1.56, 31.07], [-5.21, -1.69, 30.62], [-9.74, 2.07, 29.98], [-7.81, -0.95, 29.83], [-6.33, -3.24, 29.1], [-7.38, 1.72, 28.74], [-6.21, -0.12, 27.79], [-10.31, 2.96, 27.38], [-8.85, 0.69, 26.7], [-6.89, -2.37, 26.43], [-8.41, 3.29, 25.75], [-6.53, 0.39, 25.42], [-5.36, -1.45, 24.44], [-9.44, 1.61, 24.1], [-8.02, -0.71, 23.41], [-3.03, -1.73, 23.13], [-7.51, 1.9, 22.56], [-5.82, -0.91, 22.11], [-4.69, -2.62, 21.07], [-8.61, 0.25, 20.79], [-7.23, -1.95, 19.79], [-8.25, 2.84, 20.18], [-6.87, 1.05, 19.1], [-4.54, -1.9, 18.67], [-10.26, -0.43, 31.07], [-8.19, -3.68, 30.62], [-12.72, 0.08, 29.98], [-10.78, -2.93, 29.83], [-9.31, -5.23, 29.1], [-10.36, -0.26, 28.74], [-9.19, -2.11, 27.79], [-13.29, 0.98, 27.38], [-11.83, -1.3, 26.7], [-9.87, -4.35, 26.43], [-11.38, 1.31, 25.75], [-9.51, -1.6, 25.42], [-8.34, -3.43, 24.44], [-12.42, -0.38, 24.1], [-10.93, -2.66, 23.45], [-6.05, -3.72, 23.12], [-10.51, -0.02, 22.42], [-8.73, -2.97, 21.94], [-7.53, -4.75, 21.01], [-11.4, -1.71, 20.96], [-10.23, -4.22, 19.64], [-11.04, 1.06, 19.8], [-10.5, -1.52, 18.75], [-7.54, -4.5, 18.59]], "relaxed_positions_A": [[-10.42, 1.49, 7.33], [-11.91, -0.0, 8.59], [-10.42, 1.49, 10.15], [-11.91, -0.0, 11.6], [-10.42, 1.49, 13.09], [-11.92, -0.01, 14.55], [-10.42, 1.44, 16.1], [-11.96, -0.05, 17.55], [-7.45, -1.49, 7.33], [-8.94, -2.98, 8.59], [-7.45, -1.49, 10.15], [-8.94, -2.98, 11.6], [-7.44, -1.5, 13.09], [-8.94, -2.98, 14.56], [-7.43, -1.5, 16.11], [-8.93, -2.95, 17.62], [-7.45, 1.49, 7.33], [-8.94, -0.0, 8.59], [-7.45, 1.49, 10.15], [-8.94, -0.0, 11.6], [-7.44, 1.48, 13.09], [-8.93, -0.0, 14.58], [-7.43, 1.43, 16.06], [-8.98, -0.1, 17.58], [-7.45, 4.47, 7.33], [-8.94, 2.98, 8.59], [-7.45, 4.47, 10.15], [-8.94, 2.98, 11.6], [-7.46, 4.46, 13.09], [-8.94, 2.95, 14.59], [-7.51, 4.49, 16.04], [-8.88, 2.86, 17.71], [-4.47, -1.49, 7.33], [-5.96, -2.98, 8.59], [-4.47, -1.49, 10.15], [-5.96, -2.98, 11.6], [-4.46, -1.49, 13.09], [-5.94, -2.98, 14.59], [-4.43, -1.51, 16.06], [-5.97, -3.06, 17.54], [-4.47, 1.49, 7.33], [-5.96, -0.0, 8.59], [-4.47, 1.49, 10.15], [-5.96, -0.0, 11.6], [-4.48, 1.49, 13.09], [-5.95, -0.02, 14.6], [-4.52, 1.51, 16.05], [-5.86, -0.08, 17.73], [-13.4, -1.49, 7.33], [-5.96, 2.98, 8.59], [-13.4, -1.49, 10.15], [-5.96, 2.98, 11.6], [-4.48, 4.46, 13.09], [-5.98, 2.98, 14.6], [-4.51, 4.45, 16.09], [-6.1, 3.03, 17.68], [-10.42, -4.47, 7.33], [-2.98, -0.0, 8.59], [-10.42, -4.47, 10.15], [-2.98, -0.0, 11.6], [-10.43, -4.47, 13.09], [-2.99, 0.01, 14.59], [-10.46, -4.43, 16.09], [-3.05, 0.1, 17.67], [-10.42, -1.49, 7.33], [-2.98, 2.98, 8.59], [-10.42, -1.49, 10.15], [-2.98, 2.98, 11.6], [-10.43, -1.49, 13.08], [-11.94, -2.99, 14.58], [-10.44, -1.51, 15.98], [-11.93, -2.93, 17.58], [-7.45, -4.47, 7.33], [-5.96, 5.96, 8.59], [-7.45, -4.47, 10.15], [-5.96, 5.96, 11.6], [-7.45, -4.46, 13.08], [-0.02, -0.01, 14.57], [-7.45, -4.46, 15.96], [-8.94, -5.88, 17.48], [-4.17, 3.63, 31.24], [-2.1, 0.38, 30.79], [-6.63, 4.14, 30.15], [-4.7, 1.13, 30.0], [-3.23, -1.17, 29.27], [-4.28, 3.79, 28.91], [-3.1, 1.95, 27.96], [-7.2, 5.03, 27.55], [-5.75, 2.76, 26.87], [-3.78, -0.29, 26.6], [-5.3, 5.37, 25.92], [-3.42, 2.46, 25.59], [-2.25, 0.63, 24.61], [-6.33, 3.68, 24.27], [-4.83, 1.36, 23.61], [-8.83, -5.62, 23.28], [-4.39, 3.95, 22.51], [-2.45, 1.15, 22.27], [-1.3, -0.64, 21.21], [-5.46, 2.25, 21.06], [-3.95, -0.01, 20.52], [-4.79, 4.73, 19.76], [-4.5, 1.77, 18.76], [-7.4, 4.87, 18.75], [-7.15, 1.65, 31.24], [-5.08, -1.6, 30.79], [-9.61, 2.16, 30.15], [-7.68, -0.86, 30.0], [-6.21, -3.15, 29.27], [-7.26, 1.81, 28.91], [-6.08, -0.04, 27.96], [-10.18, 3.05, 27.55], [-8.72, 0.77, 26.87], [-6.76, -2.28, 26.6], [-8.28, 3.38, 25.92], [-6.4, 0.48, 25.59], [-5.23, -1.36, 24.61], [-9.31, 1.7, 24.27], [-7.88, -0.62, 23.61], [-2.91, -1.64, 23.3], [-7.38, 1.98, 22.72], [-5.67, -0.88, 22.27], [-4.58, -2.58, 21.18], [-8.4, 0.44, 21.08], [-7.26, -1.81, 19.8], [-8.09, 3.01, 20.38], [-7.46, 1.1, 18.81], [-4.52, -1.83, 18.77], [-10.13, -0.34, 31.24], [-8.06, -3.59, 30.79], [-12.59, 0.17, 30.15], [-10.66, -2.84, 30.0], [-9.19, -5.14, 29.27], [-10.24, -0.18, 28.91], [-9.06, -2.02, 27.96], [-13.16, 1.06, 27.55], [-11.7, -1.21, 26.87], [-9.74, -4.26, 26.6], [-11.26, 1.39, 25.92], [-9.38, -1.51, 25.59], [-8.21, -3.34, 24.61], [-12.29, -0.29, 24.27], [-10.8, -2.57, 23.6], [-5.93, -3.64, 23.28], [-10.38, 0.06, 22.56], [-8.54, -2.9, 22.11], [-7.35, -4.68, 21.11], [-11.3, -1.64, 21.05], [-10.04, -4.08, 19.92], [-10.84, 1.06, 19.85], [-10.46, -1.52, 18.76], [-7.47, -4.5, 18.68]], "largest_force_eV_per_A": 0.032}, "notes_on_the_results": {"warnings": ["The joined cell has rearranged, moving an atom of Si in ZrSi₂ by 1.4 Å, and another search could end elsewhere."]}, "run_times": ["structure search with the learned potential PET-MAD and D3 (152 atoms): 343 s on 16 vCPUs (AMD EPYC).", "r²SCAN+rVV10 relaxation of a slab in our DFT code, 3 runs (72 to 152 atoms): 101 to 521 s each on 16 vCPUs (AMD EPYC, Intel Xeon).", "r²SCAN+rVV10 single point of a slab in our DFT code, 3 runs (72 to 152 atoms): 78 to 490 s each on 16 vCPUs (AMD EPYC)."]}